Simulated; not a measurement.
{"formula": "MgPd8Pt2", "space_group": "C2/m", "property": "plasma frequency and Fermi velocity", "method": {"name": "r²SCAN", "program": "The DFT code and BoltzTraP2 26.3.1", "known_error": "In our tests on 28 metals, its plasma frequencies missed the measured ones by 13% in the median and were mostly too high, most of all in the magnets Fe and FeSn, at 1.7 and 2.6 times the measured."}, "notes": ["BoltzTraP2 interpolated the bands from 15425 irreducible k-points. The sums over the Fermi surface are at 300 K, without spin–orbit coupling. The plasma frequency is Drude's, unscreened. All electrons are taken to have one mean free path λ, which isn't calculated. Correlations that make electrons heavier are left out.", "These are the figures of the magnetic order that is given, and can change much with that order."], "caution": "The crystal's structure or ground state is in some doubt; see the notes after the results.", "values": {"plasma_frequency_eV": 4.04, "rms_fermi_velocity_1e5_m_per_s": 2.67, "resistivity_times_mean_free_path_1e-16_ohm_m2": 10.2, "lowest_plasma_frequency_eV": 3.73, "highest_plasma_frequency_eV": 4.31, "resistivity_times_mean_free_path_along_best_axis_1e-16_ohm_m2": 8.9, "resistivity_times_mean_free_path_along_worst_axis_1e-16_ohm_m2": 11.5, "spin_polarisation_of_current_percent": 12}, "structure": {"cell": {"a": 14.131, "b": 3.926, "c": 6.167, "beta": 105}, "sites": [["Mg", "2a", 0, 0, 0], ["Pd", "4i", 0.0904, 0, 0.4507], ["Pd", "4i", 0.1819, 0, 0.9093], ["Pd", "4i", 0.3646, 0, 0.8205], ["Pd", "4i", 0.455, 0, 0.2718], ["Pt", "4i", 0.2746, 0, 0.3671]], "relaxed_in": "r²SCAN", "starting_structure": "a calculated one from the Alexandria database"}, "ground_state": {"method": "r²SCAN", "program": "dft", "energy_above_hull_meV_per_atom": 25, "magnetic_order": "ferromagnetic", "kind_of_order_is_decided_in_this_method": false}, "notes_on_the_results": {"notes": ["The plasma frequency is 4.31 eV along b, 4.05 at 3° from the normal to the ab plane and 3.73 at 3° from a, with a root mean square of 4.04.", "The resistivity times λ is 8.90 × 10⁻¹⁶ Ω m² along b, 10.5 at 2° from the normal to the ab plane and 11.5 at 2° from a, with a harmonic mean of 10.2.", "The mean plasma frequency is 3.03 eV for the majority spin and 2.67 eV for the minority spin, which add in squares. In these sums the two spins have 0.52 and 0.79 states per eV and atom, with root-mean-square velocities of 3.19 and 2.28 × 10⁵ m/s. With one relaxation time, the current's spin polarisation is 12%, in favour of the majority spin.", "The remaining notes are on the crystal's structure and ground state.", "The magnetic order is undecided, since the lowest states are too close to rank with confidence. DFT often gives a metal weak moments that the real one lacks, so this one's may not be real.", "The moments vanish in a run with spin–orbit coupling, so the magnetic order that is given may exist only without it."]}, "run_times": {"this_property": ["r²SCAN single point with band energies, 71 runs (11 atoms, 600 k-points, spin-polarised): from 26 s (bands at 128 k-points) to 81 s (bands at 429 k-points) on 16 vCPUs (AMD EPYC), summing to 59 min.", "BoltzTraP2, band interpolation and Boltzmann transport, 4 runs (11 atoms, 19 bands): from 9 s (128 irreducible k-points) to 54 s (2,740 irreducible k-points) on 4 vCPUs (AMD EPYC), summing to 92 s.", "BoltzTraP2, band interpolation and Boltzmann transport, 2 runs (11 atoms, 19 bands): 3.3 min (7,352 irreducible k-points) and 13 min (15,425 irreducible k-points) on 32 vCPUs.", "Together these used 24 vCPU-hours."]}}